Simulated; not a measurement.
{"layers_of": "tmeda", "formula": "C6H16N2", "series": "Only the coverage changes.", "abbreviations": {"tmeda": "tetramethylethylenediamine, C6H16N2"}, "face": "Ni(111)", "about": "Part of a network of reactions for the thermal atomic layer deposition of Ni on itself. The slab was cut from the crystal at rev-vdW-DF2's lattice (a = 3.497 Å), and is 6.1 Å thick, with its lowest 50% of atoms held. It's a magnet in rev-vdW-DF2, with up to 0.7 μB on an atom, and the learned potentials that proposed its structures take no spin. In rev-vdW-DF2's tests of this slab with Cl, CO and an adatom, a finer k-mesh than the energies' moved an energy of adsorption by up to 0.01 eV (0.8%), a wider cell (where the site was the same) by 0.007 eV (0.4%), and more held layers by 0.01 eV (0.6%), where the percentages are of those energies' mean size. r²SCAN+rVV10 makes the clean slab a stronger magnet than rev-vdW-DF2 does (0.81 μB an atom against 0.65), and can stand apart on it: counted from CH₄ and H₂, it puts a C atom 0.48 eV higher, against at most 0.13 on the pure metals without spin.", "method": "Plane-wave PAW DFT in our DFT code. rev-vdW-DF2 made the structures and vibrations, from starts that learned potentials proposed, and r²SCAN+rVV10, optB88-vdW and RPBE are single points on those structures. optB88-vdW is close kin to rev-vdW-DF2, so their agreement shows little. RPBE has no dispersion, so it binds large fragments too weakly, to the slab and to each other. A star marks what is adsorbed. Energies are electronic, with no zero-point energy unless they say so. PET-MAD ran with D3 dispersion. The slab is Ni64, with its lowest 32 atoms held, in a cell of 0.85 nm² by 27.5 Å, with a dipole correction. Its k-mesh is 2×2 shifted for structures and 3×3 shifted for energies, which are extrapolated from a Gaussian smearing of 0.2 eV. Each energy had a search for lower electronic states. rev-vdW-DF2's also tested for a magnet, and the other methods have spin only where it found one. Each layer is the lowest that was found with every copy whole and touching the slab, and with no atom of the slab over about 1.8 Å from its site. It has to repeat with the cell, so an order that doesn't fit is missed. Copies may not come within bonding distance, of about 1.25 single bonds, except by metal, Si or B atoms, or as bare P. Nothing here tests a layer against breaking up, or against a compound of the film. The cell holds only a few copies, and some counts can't pack evenly in it. So where the binding jumps, and by how much, depends on the cell as well as on the ligand. ", "known_errors": ["Against 9 binding energies of H, O and small molecules on Ru, Rh and Ir, derived from measurements, the mean absolute error was 0.33 eV (29% of the mean size) in rev-vdW-DF2, 0.49 (43%) in r²SCAN+rVV10, 0.33 (29%) in optB88-vdW and 0.29 (25%) in RPBE. In rev-vdW-DF2, all of them were too strong. RPBE's error is mostly that of NH₃ and two alkanes, which it binds too weakly or not at all. In rev-vdW-DF2, 7 differences between them of over 0.2 eV (0.61 on average) were 25% off, and 100% had the right sign. So rev-vdW-DF2 missed our pass mark (0.2 eV and 25%, with differences under 50% off and 85% right in sign). Trends between faces are barely tested. No measured case had a halogen, a precursor or a large ligand, or was on Mo or a compound.", "Against the 7 densest layers seen in vacuum on Ru and Rh, the mean absolute error was 0.10 of a layer (17% of the mean size) in rev-vdW-DF2, 0.14 (23%) in r²SCAN+rVV10, 0.10 (17%) in optB88-vdW and 0.08 (14%) in RPBE. Ours end where one more molecule binds by under 30 kT, partly at assumed temperatures, and Cl's and Br's were 56% and 31% too dense in rev-vdW-DF2, though slow sticking may limit the measured ones. Against 2 measured falls of binding with coverage on Ru, the mean absolute error was 0.18 eV (41% of the mean size) in rev-vdW-DF2, 0.15 (34%) in r²SCAN+rVV10, 0.18 (40%) in optB88-vdW and 0.07 (16%) in RPBE. So rev-vdW-DF2 met our pass mark (20% in the layers, and 0.2 eV and 50% in the falls). No measured case was of a large ligand, or on Mo or a compound.", "For 42 random fragments and faces, a search twice as long from another seed differed by 0.010 eV a copy on average over 216 counts (4% of their mean change with coverage), and 0.24 at worst, where no atom of the slab had moved by over 0.8 Å. Where one had, it was 0.037 eV a copy on average over 69 counts (11% of their mean change with coverage), and 0.23 at worst.", "In 54 random cases with no spin in the narrower cells, VASP's r²SCAN+rVV10 gave the changes in a copy's mean energy with coverage within 0.011 eV of this program's on average (2.4% of their mean size), and 0.05 eV at worst."], "search": "At each count the learned potential PET-MAD began 80 to 96 relaxations, of ordered and random arrangements and of changes to the lowest. Another learned potential also ranked the lowest, with short anneals. DFT relaxed up to 4 of each count, and a lower one may exist.", "reaction": "tmeda(g) → tmeda*", "how_to_read": "A further copy's energy is the mean for those added since the row before. Structures have z from the clean slab's highest atom, and leave out H. Distances between copies leave out H.", "clean_face_in_rev-vdW-DF2": {"sides_Å": [[9.89, 0.0], [-4.95, 8.57]], "repeats_of_its_smallest_cell": 16, "work_function_eV": 5.33, "highest_atoms_Å": "Ni 1.24 0.71 -2.00; Ni 0.00 2.85 -2.00; Ni -1.23 5.00 -2.00; Ni -2.47 7.14 -2.00; Ni 3.71 0.71 -2.00; Ni 2.48 2.85 -2.00; Ni 1.24 4.99 -2.00; Ni 0.00 7.14 -2.00; Ni 6.18 0.71 -2.00; Ni 4.95 2.85 -2.00; Ni 3.71 4.99 -2.00; Ni 2.48 7.14 -2.00; Ni 8.66 0.71 -2.00; Ni 7.42 2.85 -2.00; Ni 6.18 4.99 -2.00; Ni 4.95 7.14 -2.00; Ni 0.00 0.00 0.00; Ni -1.23 2.14 0.00; Ni -2.47 4.28 0.00; Ni -3.71 6.42 0.00; Ni 2.47 0.00 0.00; Ni 1.24 2.14 0.00; Ni 0.00 4.28 0.00; Ni -1.23 6.42 0.00; Ni 4.95 0.00 0.00; Ni 3.71 2.14 0.00; Ni 2.47 4.28 0.00; Ni 1.24 6.42 0.00; Ni 7.42 0.00 0.00; Ni 6.18 2.14 0.00; Ni 4.95 4.28 0.00; Ni 3.71 6.42 0.00"}, "layers": [{"copies": 1, "per_nm²": 1.2, "each_further_copy_eV": {"rev-vdW-DF2": -1.58, "r²SCAN+rVV10": -1.92, "optB88-vdW": -1.74, "RPBE": 0.47, "range": "2.39 eV, 167% of their mean size (0.34 eV without RPBE)", "signs": "differ, but only by RPBE's"}, "in_rev-vdW-DF2": {"copies_by_their_bonds": {"N to 1 Ni (×2)": 1}, "bonds_to_the_slab_Å": {"N–Ni": "2.17"}, "mean_bader_charge_e": 0.08, "work_function_eV": 3.28, "moment_of_the_cell_μB": {"clean": 41.45, "with_it": 41.05}, "largest_move_of_a_slab_atom_Å": 0.24, "structure_Å": "C 3.76 7.82 2.85; N 4.00 6.43 2.39; C 3.02 5.56 3.07; C 5.40 6.09 2.79; C 5.74 4.60 2.80; N 7.14 4.27 2.39; C 8.12 5.14 3.07; C 7.38 2.88 2.85"}}, {"copies": 2, "per_nm²": 2.4, "each_further_copy_eV": {"rev-vdW-DF2": -0.55, "r²SCAN+rVV10": -0.62, "optB88-vdW": -0.84, "RPBE": 0.82, "range": "1.66 eV, 235% of their mean size (0.29 eV without RPBE)", "signs": "differ, but only by RPBE's"}, "mean_of_all_copies_eV": {"rev-vdW-DF2": -1.07, "r²SCAN+rVV10": -1.27, "optB88-vdW": -1.29, "RPBE": 0.64}, "in_rev-vdW-DF2": {"copies_by_their_bonds": {"N to 1 Ni": 2}, "bonds_to_the_slab_Å": {"N–Ni": "2.19 to 2.30"}, "to_the_nearest_other_copy_Å": "3.51", "mean_bader_charge_e": 0.01, "work_function_eV": 3.18, "moment_of_the_cell_μB": {"clean": 41.45, "with_it": 41.07}, "largest_move_of_a_slab_atom_Å": 0.3, "structure_Å": "C -0.33 5.49 2.90; N 0.78 6.40 2.55; C 0.36 7.77 2.94; C 1.97 6.06 3.37; C 2.38 4.59 3.32; N 3.75 4.39 3.78; C 3.94 4.76 5.17; C 4.17 3.02 3.55; C 11.30 0.97 2.80; N 10.19 0.08 2.41; C 10.48 -1.27 2.94; C 8.90 0.63 2.91; C 8.70 0.65 4.43; N 7.57 1.50 4.79; C 7.90 2.91 4.65; C 7.10 1.21 6.14"}}], "denser_layers": "With 3 copies DFT's relaxations left no such layer: a copy rose out of contact with the slab (7 starts). So the last row is where the search ended, and a real layer may saturate before or after it.", "whether_the_methods_agree_on_further_copies": {"margin_eV": 0.05, "on_each_member's_sign": {"agree": 0, "disagree": 2}, "on_each_pair's_order": {"agree": 1, "disagree": 0}}, "run_times": ["a search for a fragment's layers with the learned potential PET-MAD (160 atoms): 3,686 s on 16 vCPUs (Intel Xeon).", "anneals by molecular dynamics, and relaxations with a learned potential, and not DFT, 3 runs (88 to 136 atoms): 103 to 221 s each on one shared H100.", "relaxations with a learned potential, and not DFT, 3 runs (88 to 136 atoms): 2 to 3 s each on one shared H100.", "rev-vdW-DF2 relaxation of a slab in our DFT code, 16 runs (64 to 136 atoms): 78 to 1,583 s each on 16 vCPUs (AMD EPYC, Intel Xeon).", "rev-vdW-DF2 single point on a slab in our DFT code, with a search for lower electronic states, 3 runs (64 to 88 atoms): 213 to 412 s each on 16 vCPUs (Intel Xeon).", "r²SCAN+rVV10 single point on a slab in our DFT code, with a search for lower electronic states, 2 runs (64 to 88 atoms): 707 to 792 s each on 16 vCPUs (Intel Xeon).", "optB88-vdW single point on a slab in our DFT code, with a search for lower electronic states, 2 runs (64 to 88 atoms): 243 to 487 s each on 16 vCPUs (AMD EPYC, Intel Xeon).", "RPBE single point on a slab in our DFT code, with a search for lower electronic states, 2 runs (64 to 88 atoms): 151 to 162 s each on 16 vCPUs (AMD EPYC).", "rev-vdW-DF2 single point on a slab in our DFT code, with a search for lower electronic states (112 atoms): 197 s on 32 vCPUs (Intel Xeon).", "r²SCAN+rVV10 single point on a slab in our DFT code, with a search for lower electronic states (112 atoms): 411 s on 32 vCPUs (AMD EPYC).", "optB88-vdW single point on a slab in our DFT code, with a search for lower electronic states (112 atoms): 157 s on 32 vCPUs (AMD EPYC).", "RPBE single point on a slab in our DFT code, with a search for lower electronic states (112 atoms): 125 s on 32 vCPUs (AMD EPYC)."]}